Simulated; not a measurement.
{"guest": "Ti", "face": "C49-TiSi₂(021)", "about": "Ti in place of Si, from the face inwards. That bears on whether it gathers at the face of a growing film of TiSi2, or is buried in it. The face was cut from the crystal with a = 3.54, b = 13.59, c = 3.57 Å, with Si outermost. By rev-vdW-DF2's static energies this ending would take up more Si even at the film's Si-poor limit, so the real face would probably be partly covered.", "method": "Plane-wave PAW DFT in VASP 6.6.1, with its usual datasets at 450 eV. rev-vdW-DF2 made the structures, from the proposals of the learned potential PET-MAD. RPBE, BEEF-vdW and r²SCAN+rVV10 are single points on those, with all lengths scaled to each one's own lattice. The face is an ideal one, in a small cell with no other defect, and energies are electronic unless they say otherwise. The slab is Ti24Si48, 11.8 Å thick with its lowest 24 atoms held, in a cell of 0.81 nm² by 25.3 Å. Its k-mesh is 2×2 shifted for structures and 4×4 shifted for energies, which are extrapolated from a Gaussian smearing of 0.2 eV, and have a dipole correction. The slab's runs have no spin, and each state was tested for a magnet from one start in rev-vdW-DF2. Against rev-vdW-DF2's, lengths are +0.8% in RPBE, -0.1% in BEEF-vdW, -0.4% in r²SCAN+rVV10. The guest is counted from solid Ti, and the atom that it replaces from solid Si, which needn't be in equilibrium with this compound.", "search": "One Si atom was replaced in each of 4 of its planes, which belong to 2 unlike sublattices. Energies are compared within each. At each site, PET-MAD relaxed 32 starts up to 1.5 Å off the site, and DFT the lowest one or two that stayed within 2.4 Å of it and left the other atoms on theirs. Any structure in which whole planes of the film had slid was set aside, even if lower, since these values are for the unfaulted film. The guest may be lower between the atoms, on top of the face, or where a neighbour has filled the site, none of which is sought here, and nor is any barrier.", "known_errors": ["Our check against measurements, mostly quoted ones, had only lone atoms in pure metals, with no halogen and only two on a lattice site. It added the interstitials' zero-point energies. For the deepest H's energy against the enthalpy of solution in the bulk, in 14 cases (H), rev-vdW-DF2 was off by a mean 0.11 eV (24% of their mean size), and by 21% in the changes between them, which met our mark. The first figure is 42% in RPBE, 52% in BEEF-vdW and 23% in r²SCAN+rVV10. For the face's state against the deepest, beside the enthalpy of segregation, in 15 cases (C, S, Si and H), rev-vdW-DF2 was off by a mean 0.29 eV (23% of their mean size), and by 56% in the changes between them, which missed our mark. The first figure is 25% in RPBE, 25% in BEEF-vdW and 30% in r²SCAN+rVV10. Those on a lattice site were off by 0.70 eV (50%) and 0.75 eV (79%), against measurements that we had marked beforehand as weak.", "In random samples, the differences between a case's states and tops moved by a mean 0.01 eV (1% of their mean size) and at most 0.10 eV, in 174 cases, with two more k-points each way in rev-vdW-DF2. Lone atoms' formation energies then moved by a mean 0.01 eV (1% of their mean size) and at most 0.14 eV, in 171 cases. The Bader charges' grid wasn't tested.", "Our DFT code, a second code with its own datasets, differed on the energies between states and tops by a mean 0.02 eV (1% of their mean size) and at most 0.14 eV, in 122 cases, and in r²SCAN+rVV10 by a mean 0.02 eV (1% of their mean size) and at most 0.15 eV, in 122 cases. It didn't repeat the formation energies.", "On lattice sites, a larger slab moved those differences in rev-vdW-DF2 by a mean 0.11 eV (13% of their mean size) and at most 0.53 eV, in 18 cases, and the formation energies by a mean 0.09 eV (5% of their mean size) and at most 0.59 eV, in 20 cases.", "Between the atoms, a larger slab moved those differences in rev-vdW-DF2 by a mean 0.08 eV (4% of their mean size) and at most 0.37 eV, in 9 cases, and the formation energies by a mean 0.05 eV (4% of their mean size) and at most 0.20 eV, in 9 cases.", "With three times the starts, on the same potential, 1 of 119 states and 1 of 15 tops were new or over 0.05 eV lower."], "sites": [{"site_under_the_outermost_atoms_Å": 0.0, "sublattice": "A", "the_guest_lies": "in the site", "formation_energy_eV": {"rev-vdW-DF2": 0.79, "RPBE": 0.74, "BEEF-vdW": 0.71, "r²SCAN+rVV10": 0.78, "range": "0.08 eV, 11% of their mean size", "signs": "agree"}, "energy_over_that_at_5.4_Å_eV": {"rev-vdW-DF2": 0.18, "RPBE": 0.15, "BEEF-vdW": 0.11, "r²SCAN+rVV10": 0.25, "range": "0.14 eV, 81% of their mean size", "signs": "agree"}, "in_rev-vdW-DF2": {"move_off_the_site_Å": 0.63, "height_over_the_clean_face's_outermost_atoms_Å": 0.28, "nearest_neighbours_Å": {"Si": [2.54, 2.76], "Ti": [2.68, 2.69, 3.13, 3.13]}, "bader_charge_e": 0.7, "largest_move_of_a_film_atom_Å": 0.2, "it_and_its_neighbours_Å": "Ti 0.00 0.00 0.28; Si -0.61 0.42 -2.15; Ti 1.89 0.88 -1.41; Ti -0.16 -2.08 -1.41; Si 2.23 -1.55 -0.21; Ti -0.83 2.70 -1.05; Ti -2.83 -0.19 -1.05"}}, {"site_under_the_outermost_atoms_Å": 0.3, "sublattice": "B", "the_guest_lies": "in the site", "formation_energy_eV": {"rev-vdW-DF2": 0.73, "RPBE": 0.67, "BEEF-vdW": 0.65, "r²SCAN+rVV10": 0.67, "range": "0.08 eV, 12% of their mean size", "signs": "agree"}, "energy_over_that_at_5.1_Å_eV": {"rev-vdW-DF2": -0.49, "RPBE": -0.53, "BEEF-vdW": -0.57, "r²SCAN+rVV10": -0.6, "range": "0.11 eV, 20% of their mean size", "signs": "agree"}, "in_rev-vdW-DF2": {"move_off_the_site_Å": 0.47, "height_over_the_clean_face's_outermost_atoms_Å": -0.08, "nearest_neighbours_Å": {"Si": [2.61, 2.72, 2.84, 3.15, 3.17], "Ti": [2.63, 2.86, 3.12]}, "bader_charge_e": 0.84, "largest_move_of_a_film_atom_Å": 0.26, "it_and_its_neighbours_Å": "Ti 0.00 0.00 -0.08; Si 1.76 0.62 -1.90; Ti -0.33 2.25 -1.40; Si -0.20 -2.14 -1.74; Si -2.44 1.45 0.07; Ti -2.43 -0.80 -1.36; Ti 2.31 -1.82 -1.11; Si -0.96 0.42 -3.05; Si 2.08 2.40 -0.24"}}, {"site_under_the_outermost_atoms_Å": 5.1, "sublattice": "B", "the_guest_lies": "in the site", "formation_energy_eV": {"rev-vdW-DF2": 1.22, "RPBE": 1.2, "BEEF-vdW": 1.22, "r²SCAN+rVV10": 1.27, "range": "0.07 eV, 6% of their mean size", "signs": "agree"}, "in_rev-vdW-DF2": {"move_off_the_site_Å": 0.07, "height_over_the_clean_face's_outermost_atoms_Å": -5.02, "nearest_neighbours_Å": {"Si": [2.56, 2.56, 2.59, 2.59, 2.93, 3.03, 3.08, 3.08], "Ti": [2.7, 2.7, 2.74, 2.8]}, "bader_charge_e": 0.97, "largest_move_of_a_film_atom_Å": 0.2, "it_and_its_neighbours_Å": "Ti 0.00 0.00 -5.02; Si -1.77 -0.97 -3.44; Si 0.28 2.00 -3.44; Si 1.70 1.00 -6.69; Si -0.34 -1.95 -6.69; Ti 2.51 0.56 -4.17; Ti 0.36 -2.54 -4.17; Ti -2.20 1.52 -4.39; Ti -0.77 0.53 -7.66; Si 1.13 -0.78 -2.42; Si 2.47 -1.71 -5.45; Si -0.86 2.68 -6.28; Si -2.81 -0.14 -6.28"}}, {"site_under_the_outermost_atoms_Å": 5.4, "sublattice": "A", "the_guest_lies": "in the site", "formation_energy_eV": {"rev-vdW-DF2": 0.6, "RPBE": 0.59, "BEEF-vdW": 0.6, "r²SCAN+rVV10": 0.53, "range": "0.07 eV, 12% of their mean size", "signs": "agree"}, "in_rev-vdW-DF2": {"move_off_the_site_Å": 0.68, "height_over_the_clean_face's_outermost_atoms_Å": -5.71, "nearest_neighbours_Å": {"Si": [2.63, 2.63, 2.66, 2.66, 2.69, 2.72], "Ti": [2.65, 2.65, 2.66, 2.66]}, "bader_charge_e": 0.81, "largest_move_of_a_film_atom_Å": 0.34, "it_and_its_neighbours_Å": "Ti 0.00 0.00 -5.71; Si 2.10 -1.45 -6.31; Si 0.81 -0.56 -3.27; Ti 1.80 0.99 -7.37; Ti -0.29 -2.04 -7.37; Ti 0.33 2.03 -4.03; Ti -1.78 -1.03 -4.03; Si -0.37 2.47 -6.64; Si -2.44 -0.53 -6.64; Si -2.14 1.48 -4.99; Si -0.73 0.50 -8.28"}}], "doubts": ["Some of these results are doubtful; see the notes after them."], "notes_on_the_results": {"doubts": ["The state at 0.0 Å isn't the lowest that was found. A structure with the guest over 2.4 Å from the site lies 0.28 eV lower, in rev-vdW-DF2 on the structures' mesh, and such structures weren't sought for themselves."]}, "run_times": ["rev-vdW-DF2 single points on a crystal at several volumes in VASP, 3 runs (2 to 6 atoms): 395 to 1,139 s each on 16 vCPUs (AMD EPYC).", "RPBE single points on a crystal at several volumes in VASP, 3 runs (2 to 6 atoms): 23 to 303 s each on 16 vCPUs (AMD EPYC, Intel Xeon).", "BEEF-vdW single points on a crystal at several volumes in VASP, 3 runs (2 to 6 atoms): 395 to 1,017 s each on 16 vCPUs (AMD EPYC).", "r²SCAN+rVV10 single points on a crystal at several volumes in VASP, 3 runs (2 to 6 atoms): 160 to 1,072 s each on 16 vCPUs (AMD EPYC).", "a search with the learned potential PET-MAD, 5 runs (72 atoms): 45 to 87 s each on 16 vCPUs (AMD EPYC).", "rev-vdW-DF2 relaxation of a slab in VASP, with the learned potential PET-MAD choosing the steps, 8 runs (72 atoms): 470 to 1,071 s each on 16 vCPUs (AMD EPYC, Intel Xeon).", "rev-vdW-DF2 single point on a slab in VASP, with Bader's charges by critic2, 5 runs (72 atoms): 632 to 1,268 s each on 16 vCPUs (AMD EPYC, Intel Xeon).", "RPBE, BEEF-vdW and r²SCAN+rVV10 single points on a slab in VASP, 5 runs (72 atoms): 3,217 to 4,444 s each on 16 vCPUs (AMD EPYC, Intel Xeon).", "rev-vdW-DF2 test for spin in VASP, 5 runs (72 atoms): 929 to 1,799 s each on 16 vCPUs (AMD EPYC, Intel Xeon)."]}